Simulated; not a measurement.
{"formula": "Ag3Bi3TiSe8", "space_group": "R-3m", "property": "relaxed structure and formation energy", "method": {"name": "r²SCAN+rVV10", "program": "dft"}, "notes": ["A learned potential took the relaxation's first steps, and DFT finished it. No distortion of lower symmetry was looked for, except any that an order of spins or orbitals brings, so the crystal may be unstable against one.", "The values with spin–orbit coupling rest on a further run, with no atom moved. All the others leave it out. In our tests on four compounds of Pb, formation energies lay 0.12 eV per atom below measured enthalpies on average without the coupling, and 0.03 below with it.", "The hull is built from a list of measured and predicted phases of these elements, in the same method. Most of those were relaxed by a learned potential and then loosely by DFT, which in a few left the potential's cell as it was.", "In our tests the cohesive energies of 22 transition metals missed by 0.4 eV per atom on average, and a compound carries its elements' errors in proportion.", "Without spin–orbit coupling, which lowers free atoms of Tl, Pb, Bi and Po, the cohesive energy is too high.", "A label such as Se1 counts that element's sites, in the structure's order.", "Our list of phases has no other structure of this formula, so none was compared.", "r²SCAN+rVV10 puts Cu's and Ag's filled d levels too high, so such a compound's gap is typically 0.6 to 1.1 eV too narrow, and can close.", "With spin–orbit coupling a gap in r²SCAN+rVV10 is usually too narrow, so it needn't be nearer the real one than the gap without."], "caution": "Some of these results are doubtful; see the notes after them.", "structure": {"cell": {"a": 8.149, "c": 19.68}, "sites": [["Ag", "9d", 0.5, 0, 0.5], ["Bi", "9e", 0.5, 0, 0], ["Ti", "3a", 0, 0, 0], ["Se", "6c", 0, 0, 0.2435], ["Se", "18h", 0.15, 0.85, 0.0784]], "relaxed_in": "r²SCAN+rVV10", "before_relaxation": {"source": "a calculated one from the Alexandria database", "space_group": "R-3m", "cell": {"a": 8.226, "c": 20.088}, "sites": [["Ag", "9d", 0.5, 0, 0.5], ["Bi", "9e", 0.5, 0, 0], ["Ti", "3a", 0, 0, 0], ["Se", "6c", 0, 0, 0.2436], ["Se", "18h", 0.1488, 0.8512, 0.0772]]}}, "values": {"formation_energy_eV_per_atom": -0.487, "energy_above_hull_meV_per_atom": 38, "cohesive_energy_eV_per_atom": 3.4, "band_gap_eV": 0.42, "gap_is_direct": false, "least_direct_gap_eV": 0.47, "density_g_per_cm3": 7.18, "volume_Å3_per_atom": 25.15, "magnetic_order": "none", "formation_energy_with_spin_orbit_eV_per_atom": -0.438, "band_gap_with_spin_orbit_eV": 0.31, "least_direct_gap_with_spin_orbit_eV": 0.39, "dimensions_of_bonding": 3, "is_polar": false, "nearest_neighbours_Å": {"Ti–Se": 2.62, "Ag–Se": 2.8, "Bi–Se": 2.92}, "neighbours": {"Ag": "6 Se (2 at 2.80 and 4 at 2.84 Å) [AgSe₆ octahedron, angles 80 to 100°]", "Bi": "6 Se (4 at 2.92 and 2 at 2.94 Å) [BiSe₆ octahedron, angles 80 to 100°]", "Ti": "6 Se at 2.62 Å [TiSe₆ octahedron]", "Se1": "3 Ag at 2.80 Å and 3 Bi at 2.94 Å", "Se2": "1 Ti at 2.62 Å, 2 Ag at 2.84 Å and 2 Bi at 2.92 Å"}, "lowest_mixture_of_other_formulas": [{"formula": "AgBiSe2", "space_group": "R-3m", "share_of_atoms": 0.8, "formation_energy_eV_per_atom": -0.33, "structure_is_from": "the Materials Project"}, {"formula": "TiSe2", "space_group": "P-3m1", "share_of_atoms": 0.2, "formation_energy_eV_per_atom": -1.304, "structure_is_from": "the Materials Project"}], "energy_above_that_mixture_meV_per_atom": 38}, "notes_on_the_results": {"notes": ["With a gap as narrow as this crystal's, r²SCAN+rVV10 can put the wrong valley lowest, as it does in Ge.", "Through its 6 Se, Ag shares edges with 4 Ag, 4 Bi and 2 Ti, and corners with 6 Bi. Through its 6 Se, Bi shares edges with 4 Ag, 4 Bi and 2 Ti, and corners with 6 Ag. Through its 6 Se, Ti shares edges with 6 Ag and 6 Bi.", "The formation energy is relative to fcc Ag, rhombohedral Bi, ω-Ti (lower in r²SCAN+rVV10 than its usual form) and trigonal Se.", "No moments survive from a start with parallel spins.", "The band gap is indirect, from the zone-boundary point k = (0, 0.5, 1) to the zone-boundary point k = (0.5, 0, 0.5). The least direct gap lies at the zone-boundary point k = (0, 0.5, 1). Here k is in the reciprocal axes of the conventional cell.", "Spin–orbit coupling changes the gap by at most a third, and on average narrows the direct gaps by under a third of the least one, so the bands are taken not to be inverted by it."], "on_the_method": {"known_error": "On compounds with a large volume per atom in our tests, it missed measured formation enthalpies by 0.06 eV per atom and volumes by 1.7% on average. Its competing phases and elements may have used any of our builds. Put on one zero, their energies agreed within 0.13 meV per atom in nine of ten, but about one magnetic run in fifty ended in another state."}}, "run_times": {"relaxation_and_ground_state": ["The learned potential PET-MAD, first guess at the structure, which DFT may not use (15 atoms): 15 s on 4 vCPUs (AMD EPYC).", "r²SCAN+rVV10 single point, 4 runs (15 atoms): from 10 s (3×3×3 k-mesh) to 18 s (5×5×5 k-mesh) on 4 vCPUs (AMD EPYC), summing to 56 s.", "r²SCAN+rVV10 relaxation (15 atoms, 4×4×4 k-mesh, 5 steps): 13 s on 16 vCPUs (AMD EPYC).", "r²SCAN+rVV10 single point with band energies, 2 runs (15 atoms, 4×4×4 k-mesh): 11 s (bands at 37 k-points) and 16 s (bands at 62 k-points) on 16 vCPUs (AMD EPYC).", "r²SCAN+rVV10+SOC single point with band energies, 2 runs (15 atoms, 3×3×3 k-mesh): 15 s (bands at 9 k-points) and 15 s (with a search for the band edges over many further k-points) on 16 vCPUs (AMD EPYC).", "Together these used 23 vCPU-minutes."]}}